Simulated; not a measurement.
{"formula": "MnCoRhSb", "space_group": "F-43m", "property": "plasma frequency and Fermi velocity", "method": {"name": "r²SCAN", "program": "The DFT code and BoltzTraP2 26.3.1", "known_error": "In our tests on 28 metals, its plasma frequencies missed the measured ones by 13% in the median and were mostly too high, most of all in the magnets Fe and FeSn, at 1.7 and 2.6 times the measured."}, "notes": ["BoltzTraP2 interpolated the bands from 120 irreducible k-points. The sums over the Fermi surface are at 300 K, without spin–orbit coupling. The plasma frequency is Drude's, unscreened. All electrons are taken to have one mean free path λ, which isn't calculated. Correlations that make electrons heavier are left out.", "These are the figures of the magnetic order that is given, and can change much with that order.", "The remaining notes are on the crystal's structure and ground state.", "r²SCAN puts the magnetic metals Cr, Fe and Co too low in energy beside many of their compounds, so one that has been made can seem unstable, most of all where that element is among its competing phases.", "r²SCAN can give a metal moments that are too large, or that the real one lacks, and can choose the wrong order."], "values": {"plasma_frequency_eV": 5.02, "rms_fermi_velocity_1e5_m_per_s": 8.58, "resistivity_times_mean_free_path_1e-16_ohm_m2": 16.8, "spin_polarisation_of_current_percent": 100}, "structure": {"cell": {"a": 6.168}, "sites": [["Mn", "4a", 0, 0, 0], ["Co", "4c", 0.25, 0.25, 0.25], ["Rh", "4d", 0.75, 0.75, 0.75], ["Sb", "4b", 0.5, 0.5, 0.5]], "relaxed_in": "r²SCAN", "starting_structure": "a calculated one from the Open Quantum Materials Database"}, "ground_state": {"method": "r²SCAN", "program": "dft", "energy_above_hull_meV_per_atom": 49, "magnetic_order": "ferromagnetic"}, "notes_on_the_results": {"notes": ["The mean plasma frequency is 5.02 eV for the majority spin and 0.00 eV for the minority spin, which add in squares. In these sums the two spins have 0.19 and 0.00 states per eV and atom. With one relaxation time, the current's spin polarisation is 100%, in favour of the majority spin."]}, "run_times": {"this_property": ["r²SCAN single point with band energies, 3 runs (4 atoms, 15×15×15 k-mesh, spin-polarised): from 24 s (bands at 56 k-points) to 40 s (bands at 320 k-points) on 4 vCPUs (AMD EPYC), summing to 92 s.", "BoltzTraP2, band interpolation and Boltzmann transport, 2 runs (4 atoms, 7 bands): 13 s (56 irreducible k-points) and 13 s (120 irreducible k-points) on 4 vCPUs (AMD EPYC).", "Together these used 7.9 vCPU-minutes."]}}